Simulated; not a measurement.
{"title": "A matched pair for the selective deposition of Mo: MoOF₄, with AcOH as the inhibitor, on TiN(100) and on Al₂O₃", "precursor": "MoOF₄ [tetrafluorooxomolybdenum]", "inhibitor": "AcOH [acetic acid]", "co-reactant": "H₂ [hydrogen]", "series": ["Selective deposition: each precursor, after AcOH [acetic acid], on two surfaces. The first is bare TiN(100), and the second is amorphous Al₂O₃ with 7.2 OH per nm²", "Selective deposition: MoOF₄ [tetrafluorooxomolybdenum], after each inhibitor, on two surfaces. The first is bare TiN(100), and the second is amorphous Al₂O₃ with 7.2 OH per nm²"], "method": "Plane-wave PAW DFT, on periodic slabs. Learned potentials quenched any glass and proposed the poses and paths, and r²SCAN+rVV10 refined the lowest, so it gives the structures, bond lengths and charges. The other functionals' energies are single points on those structures, with hybrids only where the slab has a gap. A lower pose or path may exist, and only a few sorts of first reaction were searched. On a layer those were up to three sorts at what is left of the surface, and one attack on the inhibitor.", "known_errors": "Such calculations failed our test of whether they predict a measured selectivity. A kinetic rule, which we fixed beforehand, turned their energies into a call of growth on one surface, on the other, or with no selectivity. It was right for 22 of 50 published cases (44%), where always saying “no selectivity” is right for 25. Of the 25 selective cases it got 6 and had 3 backwards, and it called 9 of the other 25 selective. Where all the functionals agreed it was right for 19 of 38. On 24 further cases it got 11, as does that same guess. This tests the slabs, the energies and that rule together, and says nothing of any one energy's accuracy. The simpler comparisons of rates that are given here weren't tested themselves, and neither they nor the methods' agreement should be read as a forecast of whether or where a film grows. Each surface is one small, ideal patch, which is taken to stay as it is. A rate is that of the most reactive site that was found, however scarce, so a face with few such sites can seem as reactive as one with many. Steps, grain boundaries, dirt, later reactions, the precursor's decomposition in the gas and the growth of nuclei are left out, so a ratio of first steps' rates isn't a film's selectivity. This method's transition states missed our check against measurements: r²SCAN+rVV10 put 18 of 19, mostly of small molecules on silicon and metals, lower against the gas than experiments do, and was off by 0.38 eV on average (76% of their mean size, or 3.7 decades in a rate at 250 °C), and rev-vdW-DF2 by 0.30 eV (59%). A second check judged r²SCAN+rVV10's mean errors by pass marks that we fixed beforehand. Its measurements are mostly of small molecules, and its desorptions mostly of weakly bound ones, near 200 K. The 55 free-energy barriers to desorption from metals were 22% off, mostly too high, which passes, but is no better than guessing one value for all (rev-vdW-DF2 was 30% off, mostly too low, and misses). Without Au and Ag r²SCAN+rVV10's error is 32%, which would miss. The 31 on bare oxides and graphite were 18% off, which passes (rev-vdW-DF2 was 29% off, and misses). The 20 prefactors of desorption were 1.5 decades off, mostly too high, which only just passes, but is no better than guessing one value for all. The 16 free-energy barriers to a first reaction on metals were 26% off, mostly too low, which misses (rev-vdW-DF2 was 26% off, mostly too low, and misses). The 14 free-energy barriers to a layer's decomposition on metals were 51% off, mostly too high, which misses, and is no better than guessing one value for all (rev-vdW-DF2 was 50% off, and misses). The worst was four times too high, in a perfect layer that left its fragments no free site, and 3 more layers gave no value. The 10 chances that a precursor reacts at a collision were 4.2 decades off, too high in 8, which misses, and is no better than guessing one value for all (rev-vdW-DF2 was 4.0 decades off, too high in 8, and misses). About half of those references are our estimates from the dose that saturates a face, whereas the calculation is for its best site. The 12 chances that H₂ or CH₄ reacts at a collision with a metal were 1.6 decades off, too high in 12, which passes (rev-vdW-DF2 was 1.0 decades off, too high in 10, and passes). The 43 full layers' densities were 27% off, which misses. On metals the outcome was right for 42 of 43 molecules that react on heating, and 18 of 27 that leave whole, which misses. Another 5 of its slowest cases hadn't ended. No rate was checked for a precursor of Mo, Ru or Hf, on a native oxide, or for any precursor on a layer. The Al₂O₃ slab isn't in its lowest form. The values here count from the slab as it was prepared, unless they say otherwise.", "definitions": "Energies are electronic ones, in eV, with no zero-point term. A binding energy, a top and a reaction energy count from the surface and the molecule apart, and are negative where they lie lower. A reaction's top is its highest saddle, or what stands in for one, and its products may lie higher still. Its barrier is that top above the whole molecule's bound state, as it's given. No barrier was searched between that state and the gas or a path's start, so the desorption barrier is taken as the binding's size. A reaction's values are those of the site where its path was followed, and its product may lie lower at another. A table of the fastest reaction's rates takes each method's own fastest at each temperature. But on a layer each reaction's way in from the gas was followed too, and gives the top where it's the harder step. A layer's loss counts from the intact layer, with any co-reactant apart. It's that of one of the better-held molecules, so a weaker one may go sooner, and the last ones later. A method that has no value for it is given r²SCAN+rVV10's in the fates. Those and the uptakes are a freshly dosed layer's, before any co-reactant. A star marks what is bound to the surface, and ·H a molecule or ligand that has taken up a hydrogen.", "rates": {"about": "Rates are by transition-state theory, from each named method's energies on r²SCAN+rVV10's structures, with a value for each temperature. The spread is the range of the methods' logarithms. rev-vdW-DF2 and optB88-vdW are close kin, so their agreement shows little. Gases are ideal, with their translation, rigid rotation, symmetry number and spin. Calculated vibrations are r²SCAN+rVV10's harmonic ones, of the whole molecule and of the surface's light atoms that it engages. A small imaginary one counts as real, and any under 50 cm⁻¹ is raised to that. Vibrations from the clean face are r²SCAN+rVV10's harmonic ones for the same sort of state without the inhibitor, so they leave out any entropy that crowding takes. Estimated vibrations come from a rule of ours, which turns a gas's rigid motions into soft vibrations and is fitted to calculated ones, so their prefactors are only typical ones. On 919 calculated states, most of them outside that fit, it misses the free energy's thermal part by 12% on average (about 13-fold in a rate at 280 °C), and by far more with bulky ligands, so it's shifted to match a like calculated state where there is one. Every site is taken to cover 0.2 nm², to match the calculated one, to ignore its neighbours and to trap each molecule that strikes it while it's empty. Desorption follows from that by detailed balance. “At once” marks a constant over kT/h, about 10¹³ s⁻¹, where this theory fails and no spread is given. A reaction's rate is how fast an unreacted site is converted for good, if that were its only reaction. A product can fall back until its by-product leaves, or until a further step uses it up, which is assumed to take a second. Only the time that a site spends unreacted is counted, so a rate can exceed that step's. A layer's group that leaves as a molecule counts as lost only once it's in the gas. An H atom that splits off an arriving molecule on a metal is assumed not to return. The rate includes the wait for a molecule, so it can't exceed the collisions, and methods that all reach that limit may still differ on the barrier. Tunnelling, other conformers and a weakly bound molecule's free gliding are left out, so the spread isn't the whole error. These are single steps on an ideal face, and not rates of growth.", "celsius": [250, 400, 550], "pressures_Pa": {"precursor": 10, "inhibitor": 100, "co-reactant": 100}}, "surfaces": {"TiN(100)": {"is": "bare TiN(100)", "work_function_eV": {"r²SCAN+rVV10": 2.79}}, "Al₂O₃": {"is": "amorphous Al₂O₃ with 7.2 OH per nm²", "note": "This is one patch of 1.1 nm² of one glass, whose sites differ from each other and from other patches'.", "its_form_here": "These are the values of another form of the surface, 0.12 eV below the prepared one in r²SCAN+rVV10, to which it relaxed once a molecule was taken off.", "slab's_band_edges_from_the_vacuum_eV": {"r²SCAN+rVV10": {"highest_filled": -6.14, "lowest_empty": -1.77}, "HSE06-D3(BJ)": {"highest_filled": -6.93, "lowest_empty": -1.56}}}}, "precursor_on_the_clean_surfaces": {"TiN(100)": {"cell": "1.16 nm², 104 atoms before the gas, 3×3 k-points and 570 eV", "whole_molecule": {"held_by": "1 bond between its O and the face's Ti, 3 bonds between its F and the face's Ti and 1 bond between its Mo and the face's N", "shortest_distances_Å": {"its O to the face's Ti": 1.79, "its F to the face's Ti": 1.99, "its Mo to the face's N": 2.11}, "its_most_stretched_bond": "Mo–O, by 18%", "bader_charge_of_the_bound_molecule_e": -1.66, "binding_energy_eV": {"r²SCAN+rVV10": -5.26, "rev-vdW-DF2": -4.16, "optB88-vdW": -4.47, "spread": "1.10 eV (21%)"}, "vibrations": "calculated", "desorption": {"log10_prefactor_per_second_at_400_C": 17.7, "log10_rate_constant_per_second": {"r²SCAN+rVV10": [-31.9, -20.8, -13.8], "rev-vdW-DF2": [-21.3, -12.6, -7.1], "optB88-vdW": [-24.3, -14.9, -9.0], "spread": [10.6, 8.2, 6.7]}}}, "fastest_reaction_by_r²SCAN+rVV10_at_400_C": {"equation": "MoOF₄ → MoOF₃* + F*", "doubts": ["Some of these results are doubtful; see the notes after them."], "sort": "scission of its Mo–F bond", "lengths_at_its_top_Å": {"Mo–F, parting": 2.92}, "bader_charge_of_the_gas's_atoms_at_its_end_e": -2.04, "barrier_eV": {"r²SCAN+rVV10": 1.21, "rev-vdW-DF2": 0.91, "optB88-vdW": 0.93, "spread": "0.30 eV (25%)"}, "top_eV": {"r²SCAN+rVV10": -4.05, "rev-vdW-DF2": -3.25, "optB88-vdW": -3.55, "spread": "0.80 eV (20%)"}, "reaction_energy_eV": {"r²SCAN+rVV10": -5.47, "rev-vdW-DF2": -4.56, "optB88-vdW": -4.87, "spread": "0.91 eV (17%)"}, "vibrations": "calculated", "log10_prefactor_per_second_at_400_C": 12.5, "notes_on_the_results": {"doubts": ["By r²SCAN+rVV10 at 400 °C its product mostly falls back, so its rate rests on the assumed further step, and would be higher if that is quicker."]}}, "log10_rate_of_the_fastest_reaction_per_site_per_second": {"r²SCAN+rVV10": [0.8, 1.2, 0.9], "rev-vdW-DF2": [2.6, 2.0], "optB88-vdW": [3.1, 2.5, 2.0]}, "other_reactions": [{"equation": "MoOF₄ → MoF₄* + O*", "r²SCAN+rVV10": {"reaction_energy_eV": -4.52}, "notes_on_the_results": {"doubts": ["At 400 °C its product mostly falls back."]}}]}, "Al₂O₃": {"cell": "1.11 nm², 111 atoms before the gas, 1×1 k-points and 570 eV", "whole_molecule": {"held_by": "1 bond between its F and the face's Al, 1 bond between its Mo and the face's O, 1 hydrogen bond between its O and the face's H and 1 hydrogen bond between its F and the face's H", "shortest_distances_Å": {"its F to the face's Al": 1.79, "its Mo to the face's O": 1.92, "its O to the face's H": 2.12}, "its_most_stretched_bond": "Mo–F, by 18%", "bader_charge_of_the_bound_molecule_e": -0.47, "binding_energy_eV": {"r²SCAN+rVV10": -2.09, "rev-vdW-DF2": -1.74, "optB88-vdW": -1.94, "HSE06-D3(BJ)": -2.1, "ωB97M-V": -2.03, "spread": "0.36 eV (17%)"}, "vibrations": "calculated", "desorption": {"log10_prefactor_per_second_at_400_C": 17.3, "log10_rate_constant_per_second": {"r²SCAN+rVV10": [-1.6, 2.6, 5.3], "rev-vdW-DF2": [1.8, 5.3, 7.5], "optB88-vdW": [-0.1, 3.8, 6.2], "HSE06-D3(BJ)": [-1.7, 2.6, 5.2], "ωB97M-V": [-1.0, 3.1, 5.6], "spread": [3.5, 2.7, 2.3]}}}, "fastest_reaction_by_r²SCAN+rVV10_at_400_C": {"equation": "O–H* + MoOF₄ → O–MoOF₃* + HF", "sort": "exchange of its F with the face's O–H", "lengths_at_its_top_Å": {"O–H, parting": 1.19, "H–F, forming": 1.18, "Mo–O, forming": 1.89}, "barrier_eV": {"r²SCAN+rVV10": 0.77, "rev-vdW-DF2": 0.71, "optB88-vdW": 0.73, "HSE06-D3(BJ)": 0.78, "ωB97M-V": 0.81, "spread": "0.10 eV (13%)"}, "top_eV": {"r²SCAN+rVV10": -1.33, "rev-vdW-DF2": -1.03, "optB88-vdW": -1.21, "HSE06-D3(BJ)": -1.32, "ωB97M-V": -1.22, "spread": "0.30 eV (23%)"}, "reaction_energy_with_the_by_product_in_the_gas_eV": {"r²SCAN+rVV10": -1.12, "rev-vdW-DF2": -0.92, "optB88-vdW": -1.07, "HSE06-D3(BJ)": -1.29, "ωB97M-V": -1.19, "spread": "0.37 eV (33%)"}, "desorption_barrier_of_the_by_product_eV": {"r²SCAN+rVV10": 0.48, "rev-vdW-DF2": 0.37, "optB88-vdW": 0.43, "HSE06-D3(BJ)": 0.4, "ωB97M-V": 0.46, "spread": "0.11 eV (23%)"}, "vibrations": "calculated", "log10_prefactor_per_second_at_400_C": 12.5}, "log10_rate_of_the_fastest_reaction_per_site_per_second": {"r²SCAN+rVV10": [4.2, 4.2, 4.1], "rev-vdW-DF2": [4.2, 4.2, 4.1], "optB88-vdW": [4.2, 4.2, 4.1], "HSE06-D3(BJ)": [4.2, 4.2, 4.1], "ωB97M-V": [4.2, 4.2, 4.1], "spread": [0.0, 0.0, 0.0]}, "other_reactions": [{"equation": "MoOF₄ → MoOF₃* + F*, with one of the face's OH pulled off it and onto the Mo", "r²SCAN+rVV10": {"reaction_energy_eV": -2.14}, "notes_on_the_results": {"doubts": ["At 400 °C its product mostly falls back."]}}]}}, "inhibitor_on_the_clean_surfaces": {"TiN(100)": {"cell": "1.16 nm², 104 atoms before the gas, 3×3 k-points and 540 eV", "doubts": ["Some of these results are doubtful; see the notes after them."], "whole_molecule": {"held_by": "1 bond between its O and the face's Ti and 1 hydrogen bond between its H and the face's N", "shortest_distances_Å": {"its O to the face's Ti": 2.17, "its H to the face's N": 1.56}, "its_most_stretched_bond": "O–H, by 9%", "bader_charge_of_the_bound_molecule_e": -0.11, "binding_energy_eV": {"r²SCAN+rVV10": -1.21, "rev-vdW-DF2": -1.04, "optB88-vdW": -1.12, "spread": "0.17 eV (14%)"}, "vibrations": "calculated", "desorption": {"log10_prefactor_per_second_at_400_C": 16.9, "log10_rate_constant_per_second": {"r²SCAN+rVV10": [5.9, 8.4, 9.9], "rev-vdW-DF2": [7.5, 9.6, 10.9], "optB88-vdW": [6.8, 9.1, 10.5], "spread": [1.6, 1.2, 1.0]}}}, "fastest_reaction_by_r²SCAN+rVV10_at_400_C": {"equation": "AcOH → OAc* + H*, by O–H scission, with the H going to the face's N", "doubts": ["Some of these results are doubtful; see the notes after them."], "sort": "scission of its O–H bond at the face's N", "lengths_at_its_top_Å": {"O–H, parting": 1.17, "H–N, forming": 1.35}, "bader_charge_of_the_gas's_atoms_at_its_end_e": -0.4, "barrier_eV": {"r²SCAN+rVV10": 0.02, "rev-vdW-DF2": 0.03, "optB88-vdW": 0.04, "spread": "0.02 eV"}, "top_eV": {"r²SCAN+rVV10": -1.19, "rev-vdW-DF2": -1.01, "optB88-vdW": -1.08, "spread": "0.18 eV (15%)"}, "reaction_energy_eV": {"r²SCAN+rVV10": -1.87, "rev-vdW-DF2": -1.57, "optB88-vdW": -1.7, "spread": "0.30 eV (16%)"}, "vibrations": "calculated", "notes_on_the_results": {"doubts": ["By r²SCAN+rVV10 at 400 °C its H could return within a second, so its rate holds only if that H is carried off."]}}, "notes_on_the_results": {"doubts": ["The program warned of the electronic state or energy of the bound molecule (density in vacuum)."]}}, "Al₂O₃": {"cell": "1.11 nm², 111 atoms before the gas, 1×1 k-points and 540 eV", "doubts": ["Some of these results are doubtful; see the notes after them."], "whole_molecule": {"held_by": "1 bond between its O and the face's Al and 1 hydrogen bond between its H and the face's O", "shortest_distances_Å": {"its O to the face's Al": 1.88, "its H to the face's O": 1.4}, "its_most_stretched_bond": "O–H, by 12%", "bader_charge_of_the_bound_molecule_e": -0.08, "binding_energy_eV": {"r²SCAN+rVV10": -1.5, "rev-vdW-DF2": -1.32, "optB88-vdW": -1.42, "HSE06-D3(BJ)": -1.42, "ωB97M-V": -1.42, "spread": "0.18 eV (12%)"}, "vibrations": "calculated", "desorption": {"log10_prefactor_per_second_at_400_C": 18.1, "log10_rate_constant_per_second": {"r²SCAN+rVV10": [4.5, 7.6, 9.5], "rev-vdW-DF2": [6.2, 8.9, 10.5], "optB88-vdW": [5.3, 8.2, 10.0], "HSE06-D3(BJ)": [5.3, 8.2, 10.0], "ωB97M-V": [5.3, 8.2, 10.0], "spread": [1.7, 1.3, 1.0]}}}, "fastest_reaction_by_r²SCAN+rVV10_at_400_C": {"equation": "OH* + AcOH → OAc* + H₂O", "sort": "condensation of its O–H with the face's O–H group", "lengths_at_its_top_Å": {"O–H, parting": 1.03, "H–O, forming": 1.53, "Al–O, forming": 2.64}, "barrier_eV": {"r²SCAN+rVV10": 0.6, "rev-vdW-DF2": 0.53, "optB88-vdW": 0.53, "HSE06-D3(BJ)": 0.55, "ωB97M-V": 0.56, "spread": "0.07 eV (12%)"}, "top_eV": {"r²SCAN+rVV10": -0.9, "rev-vdW-DF2": -0.79, "optB88-vdW": -0.89, "HSE06-D3(BJ)": -0.87, "ωB97M-V": -0.85, "spread": "0.11 eV (12%)"}, "reaction_energy_with_the_by_product_in_the_gas_eV": {"r²SCAN+rVV10": -0.63, "rev-vdW-DF2": -0.54, "optB88-vdW": -0.62, "HSE06-D3(BJ)": -0.71, "ωB97M-V": -0.67, "spread": "0.17 eV (27%)"}, "the_same_with_the_product_settled_to_a_lower_form_which_the_rates_do_not_use_eV": {"r²SCAN+rVV10": -0.81, "rev-vdW-DF2": -0.67, "optB88-vdW": -0.75, "HSE06-D3(BJ)": -0.77, "ωB97M-V": -0.9, "spread": "0.23 eV (28%)"}, "desorption_barrier_of_the_by_product_eV": {"r²SCAN+rVV10": 0.39, "rev-vdW-DF2": 0.35, "optB88-vdW": 0.35, "HSE06-D3(BJ)": 0.23, "ωB97M-V": 0.24, "spread": "0.16 eV (41%)"}, "vibrations": "calculated and estimated", "log10_prefactor_per_second_at_400_C": 13.4}, "log10_rate_of_the_fastest_reaction_per_site_per_second": {"rev-vdW-DF2": [5.2, 4.6], "optB88-vdW": [5.0], "HSE06-D3(BJ)": [5.0], "ωB97M-V": [5.3, 4.9]}, "other_reactions": [{"equation": "AcOH → OAc* + H*, by O–H scission", "doubts": ["Some of these results are doubtful; see the notes after them."], "r²SCAN+rVV10": {"reaction_energy_eV": -1.46}, "notes_on_the_results": {"doubts": ["At 400 °C its product mostly falls back.", "Its top is a saddle that a separate search of ours found, and wasn't converged again here.", "Its reaction energy is that of a lower form of the product, to which no way was calculated."]}}], "notes_on_the_results": {"doubts": ["One of the face's protons moved to, or well towards, another atom under the bound molecule. The binding includes that, and no barrier to it was searched for."]}}}, "inhibitor_layers": {"TiN(100)": {"form": "a layer of C₂H₃O₂ from AcOH, held by O–Ti bonds (AcOH → C₂H₃O₂* + ½ H₂)", "molecules_in_the_cell": 10, "molecules_per_nm2": 5.6, "height_Å": 4.5, "bonds_to_the_face": {"O–Ti": {"for_each_molecule": 2.0, "mean_Å": 2.05}}, "share_of_the_face_hidden_from_above": 0.87, "widest_opening_from_above_Å": 1.7, "widest_opening_with_one_missing_Å": 4.1, "energy_of_adding_the_first_eV": {"r²SCAN+rVV10": -2.52, "rev-vdW-DF2": -2.22, "optB88-vdW": -2.38, "spread": "0.30 eV (12%)"}, "loss_by_heat": {"equation": "C₂H₃O₂* → C₂H₃O* + O*", "doubts": ["An acid's layer on a metal may also decompose by C–H scission, which wasn't searched, and so may go far sooner than this.", "Some of these results are doubtful; see the notes after them."], "top_eV": {"r²SCAN+rVV10": 2.25, "rev-vdW-DF2": 2.33, "optB88-vdW": 2.22, "spread": "0.11 eV (5%)"}, "reaction_energy_eV": {"r²SCAN+rVV10": 1.97, "rev-vdW-DF2": 2.08, "optB88-vdW": 1.93, "spread": "0.15 eV (8%)"}, "vibrations": "calculated and estimated", "notes_on_the_results": {"doubts": ["By r²SCAN+rVV10 at 400 °C its product mostly falls back, so its rate of crossing is an upper limit on its decomposing by this path.", "In C₂H₃O₂* → C₂H₃O* + O* nothing was followed to the gas. Its products lie where the path ended, which may be far above their lowest places. So the molecule may decompose nearly as fast as it crosses that top."]}}, "loss_by_H₂": {"equation": "C₂H₃O₂* + H₂ → AcOH + H*", "doubts": ["Some of these results are doubtful; see the notes after them."], "top_eV": {"r²SCAN+rVV10": 1.11, "rev-vdW-DF2": 1.13, "optB88-vdW": 1.1, "spread": "0.03 eV (3%)"}, "note": "In r²SCAN+rVV10 its top is crossed far faster than this, and the rate is set by the escape of what leaves.", "reaction_energy_with_the_by_product_adsorbed_eV": {"r²SCAN+rVV10": 1.04, "rev-vdW-DF2": 1.06, "optB88-vdW": 1.09, "spread": "0.05 eV (5%)"}, "reaction_energy_with_the_by_product_in_the_gas_eV": {"r²SCAN+rVV10": 2.88, "rev-vdW-DF2": 2.73, "optB88-vdW": 2.93, "spread": "0.20 eV (7%)"}, "vibrations": "calculated", "log10_rate_per_molecule_per_second": {"r²SCAN+rVV10": [-19.5, -13.3, -9.4], "rev-vdW-DF2": [-18.1, -12.2, -8.5], "optB88-vdW": [-20.0, -13.7]}, "notes_on_the_results": {"doubts": ["Another proposed path, which might be lower, came to nothing in DFT.", "Its saddle is very loose, or another motion's."]}}}, "Al₂O₃": {"form": "a layer of C₂H₃O₂ from AcOH, held by O–Al bonds, in place of some of the face's OH (AcOH + OH* → C₂H₃O₂* + H₂O)", "height_Å": 2.7, "bonds_to_the_face": {"O–Al": {"for_each_molecule": 1.7, "mean_Å": 1.9}}, "hydrogen_bonds": {"the face's O–H to its O": {"for_each_molecule": 0.3, "mean_Å": 1.66}}, "share_of_the_face_hidden_from_above": 0.86, "widest_opening_from_above_Å": 1.9, "widest_opening_with_one_missing_Å": 3.0, "face's_protons_left_in_the_cell": {"O–H": 2}, "energy_of_adding_the_first_eV": {"r²SCAN+rVV10": -0.81, "rev-vdW-DF2": -0.65, "optB88-vdW": -0.74, "HSE06-D3(BJ)": -0.77, "ωB97M-V": -0.88, "spread": "0.23 eV (28%)"}, "loss_by_heat": {"equation": "C₂H₃O₂* + H* → AcOH", "doubts": ["Some of these results are doubtful; see the notes after them."], "top_eV": {"r²SCAN+rVV10": 1.75, "rev-vdW-DF2": 1.62, "optB88-vdW": 1.64, "HSE06-D3(BJ)": 1.77, "ωB97M-V": 1.78, "spread": "0.16 eV (9%)"}, "reaction_energy_with_the_by_product_in_the_gas_eV": {"r²SCAN+rVV10": 1.82, "rev-vdW-DF2": 1.57, "optB88-vdW": 1.78, "HSE06-D3(BJ)": 1.63, "ωB97M-V": 1.86, "spread": "0.29 eV (16%)"}, "vibrations": "calculated and estimated", "notes_on_the_results": {"doubts": ["Its top has no imaginary vibration among the atoms that were moved, so it's very flat, or needs more of the face to move.", "Bonds other than its own changed too, and the energies include that.", "The step C₂H₃O₂* + H* → AcOH uses up a cell's 2 remaining acidic H, so by itself it can take at most 2 of its 6 molecules, and only thins the layer.", "The layer is crowded, in that its weakest molecule gains 1.1 eV less than a lone one in r²SCAN+rVV10. Any one molecule's loss can relieve that, so a fast loss may only thin the layer."]}}, "loss_by_H₂": {"equation": "C₂H₃O₂* + H₂ → AcOH + H*", "doubts": ["Some of these results are doubtful; see the notes after them."], "top_eV": {"r²SCAN+rVV10": 1.25, "rev-vdW-DF2": 1.26, "optB88-vdW": 1.31, "HSE06-D3(BJ)": 1.26, "ωB97M-V": 1.43, "spread": "0.18 eV (14%)"}, "reaction_energy_with_the_by_product_in_the_gas_eV": {"r²SCAN+rVV10": 1.91, "rev-vdW-DF2": 1.73, "optB88-vdW": 1.91, "HSE06-D3(BJ)": 1.75, "ωB97M-V": 1.89, "spread": "0.18 eV (9%)"}, "vibrations": "calculated", "log10_rate_per_molecule_per_second": {"r²SCAN+rVV10": [-10.7, -6.9, -4.8], "rev-vdW-DF2": [-6.7, -4.8], "optB88-vdW": [-10.7, -7.1], "HSE06-D3(BJ)": [-9.6, -6.7, -4.8], "ωB97M-V": [-11.1, -7.9, -5.9]}, "notes_on_the_results": {"doubts": ["The layer is crowded, in that its weakest molecule gains 1.1 eV less than a lone one in r²SCAN+rVV10. Any one molecule's loss can relieve that, so a fast loss may only thin the layer."]}}, "notes_on_the_results": {"doubts": ["At 200 °C, with the inhibitor at 100 Pa and what it gives off at 0.1 Pa, this layer's free energy is up to 0.5 eV a cell above that of a layer of 4 molecules, by r²SCAN+rVV10 and a lone molecule's thermal terms. So it would fill only with more of the inhibitor, or less of that gas."]}}}, "precursor_on_a_full_layer": {"TiN(100)": {"cell": "1.78 nm², with 230 atoms in the slab and its layer, 2×2 k-points and a cutoff of 570 eV", "doubts": ["Some of these results are doubtful; see the notes after them."], "not_searched": ["The clean face's reaction MoOF₄ → MoF₄* + O* wasn't searched here."], "whole_molecule": {"held_by": "the charge that it has traded with the surface, with no bond or hydrogen bond, going by distances", "shortest_distances_Å": {"its F to an inhibitor's H": 2.29}, "height_of_its_Mo_above_the_undisturbed_layer's_highest_heavy_atom_Å": 2.4, "bader_charge_of_the_bound_molecule_e": -0.72, "binding_energy_eV": {"r²SCAN+rVV10": -1.38, "rev-vdW-DF2": -1.07, "optB88-vdW": -1.27, "spread": "0.31 eV (22%)"}, "vibrations": "estimated", "desorption": {"log10_prefactor_per_second_at_400_C": 15.9, "log10_rate_constant_per_second": {"r²SCAN+rVV10": [4.0, 6.7, 8.3], "rev-vdW-DF2": [6.9, 9.0, 10.2], "optB88-vdW": [7.5, 9.0]}}}, "fastest_reaction_by_r²SCAN+rVV10_at_400_C": {"equation": "[C₂H₃O₂]* + MoOF₄ → F* + [C₂H₃O₂]MoOF₃*, where the inhibitor's group is in square brackets", "doubts": ["Some of these results are doubtful; see the notes after them."], "sort": "an attack at the O that anchors the inhibitor, with a ligand going to the face's Ti", "lengths_at_its_top_Å": {"Mo–F, parting": 1.89, "Mo–O, forming": 2.86, "F–Ti, forming": 4.12}, "barrier_eV": {"r²SCAN+rVV10": 0.63, "rev-vdW-DF2": 0.75, "optB88-vdW": 0.66, "spread": "0.12 eV (19%)"}, "vibrations": "estimated", "log10_prefactor_per_second_at_400_C": 10.8, "notes_on_the_results": {"doubts": ["By r²SCAN+rVV10 at 400 °C its product mostly falls back, so its rate rests on the assumed further step, and would be higher if that is quicker."]}}, "log10_rate_of_the_fastest_reaction_per_site_per_second": {"r²SCAN+rVV10": [-1.5, -4.0, -5.8], "rev-vdW-DF2": [-6.7, -8.4, -9.4], "optB88-vdW": [-3.8, -6.1, -7.5], "spread": [5.2, 4.4, 3.6]}, "notes_on_the_results": {"doubts": ["The bound precursor is partly or wholly an ion, with no bond to the face or the layer. Such ions repel, so this binding holds only for about one to a cell, and doesn't show that they would fill the sites. No hybrid checked that transfer of charge, which semilocal functionals tend to overstate."]}}}, "precursor_on_a_layer_with_one_molecule_missing": {"TiN(100)": {"cell": "1.78 nm², with 223 atoms in the slab and its layer, 2×2 k-points and a cutoff of 570 eV", "not_searched": ["No further reaction was searched, since in the learned potential the precursor reacts freely with the face itself."], "whole_molecule": {"held_by": "bonding of its F to the face's Ti", "shortest_distances_Å": {"its F to the face's Ti": 2.08}, "height_of_its_Mo_above_the_undisturbed_layer's_highest_heavy_atom_Å": -0.6, "bader_charge_of_the_bound_molecule_e": -0.87, "binding_energy_eV": {"r²SCAN+rVV10": -3.46, "rev-vdW-DF2": -2.78, "optB88-vdW": -3.13, "spread": "0.68 eV (20%)"}, "vibrations": "estimated", "desorption": {"log10_prefactor_per_second_at_400_C": 18.4, "log10_rate_constant_per_second": {"r²SCAN+rVV10": [-14.4, -7.1, -2.4], "rev-vdW-DF2": [-7.8, -1.9, 1.8], "optB88-vdW": [-11.2, -4.6, -0.4], "spread": [6.6, 5.2, 4.2]}}}, "fastest_reaction_by_r²SCAN+rVV10_at_400_C": {"equation": "MoOF₄ → MoOF₃* + F*", "doubts": ["Some of these results are doubtful; see the notes after them."], "sort": "scission of its Mo–F bond", "lengths_at_its_top_Å": {"Mo–F, parting": 2.73}, "barrier_eV": {"r²SCAN+rVV10": 0.54, "rev-vdW-DF2": 0.68, "optB88-vdW": 0.63, "spread": "0.14 eV (26%)"}, "top_eV": {"r²SCAN+rVV10": -2.92, "rev-vdW-DF2": -2.1, "optB88-vdW": -2.5, "spread": "0.82 eV (28%)"}, "vibrations": "from the clean face and estimated", "log10_prefactor_per_second_at_400_C": 13.2, "notes_on_the_results": {"doubts": ["By r²SCAN+rVV10 at 400 °C its product mostly falls back, so its rate rests on the assumed further step, and would be higher if that is quicker."]}}, "log10_rate_of_the_fastest_reaction_per_site_per_second": {"r²SCAN+rVV10": [-4.3, -2.6], "rev-vdW-DF2": [-6.1, -4.7, -3.8], "optB88-vdW": [-5.7, -4.3, -3.5]}}, "Al₂O₃": {"note": "These take the layer as given, though r²SCAN+rVV10 doesn't show it to stay at 400 or 550 °C.", "cell": "1.11 nm², with 136 atoms in the slab and its layer, 1×1 k-points and a cutoff of 570 eV", "doubts": ["Some of these results are doubtful; see the notes after them."], "whole_molecule": {"held_by": "bonding of its Mo to an inhibitor's O", "shortest_distances_Å": {"its Mo to an inhibitor's O": 2.27}, "height_of_its_Mo_above_the_undisturbed_layer's_highest_heavy_atom_Å": 0.7, "bader_charge_of_the_bound_molecule_e": -0.11, "binding_energy_eV": {"r²SCAN+rVV10": -1.04, "rev-vdW-DF2": -0.86, "optB88-vdW": -1.03, "HSE06-D3(BJ)": -1.04, "spread": "0.18 eV (17%)"}, "vibrations": "estimated", "desorption": {"log10_prefactor_per_second_at_400_C": 18.0, "log10_rate_constant_per_second": {"r²SCAN+rVV10": [8.3, 10.5, 11.8], "rev-vdW-DF2": [10.0, 11.8, 12.9], "optB88-vdW": [8.4, 10.5, 11.9], "HSE06-D3(BJ)": [8.3, 10.5, 11.8], "spread": [1.7, 1.3, 1.1]}}}, "fastest_reaction_by_r²SCAN+rVV10_at_400_C": {"equation": "O–H* + MoOF₄ → O–MoOF₃* + HF", "doubts": ["Some of these results are doubtful; see the notes after them."], "sort": "exchange of its F with the face's O–H", "lengths_at_its_top_Å": {"O–H, parting": 1.27, "H–F, forming": 1.1, "Mo–O, forming": 2.08}, "barrier_eV": {"r²SCAN+rVV10": 1.51, "rev-vdW-DF2": 1.69, "optB88-vdW": 1.58, "HSE06-D3(BJ)": 1.73, "spread": "0.22 eV (15%)"}, "top_eV": {"r²SCAN+rVV10": 0.48, "rev-vdW-DF2": 0.83, "optB88-vdW": 0.55, "HSE06-D3(BJ)": 0.69, "spread": "0.35 eV (73%)"}, "reaction_energy_with_the_by_product_in_the_gas_eV": {"r²SCAN+rVV10": -0.14, "rev-vdW-DF2": 0.07, "optB88-vdW": -0.19, "HSE06-D3(BJ)": -0.33, "spread": "0.40 eV (286%)"}, "desorption_barrier_of_the_by_product_eV": "The products lie under 0.1 eV higher apart than where the path ended, which may be a strained state.", "vibrations": "calculated and from the clean face and estimated", "log10_prefactor_per_second_at_400_C": 13.2, "notes_on_the_results": {"doubts": ["The search met a form of the layer that lies 0.39 eV below the one that it was given, and its energies count from that.", "The search moved inhibitors by up to 4.5 Å across the face, and the energies include that. No barrier to those moves was calculated, so the layer may block more than this shows.", "Other bonds changed too, or an inhibitor was pushed up, and the energies include that."]}}, "log10_rate_of_the_fastest_reaction_per_site_per_second": {"r²SCAN+rVV10": [-4.5, -3.8], "rev-vdW-DF2": [-8.9, -7.1, -5.9], "optB88-vdW": [-6.2, -5.0, -4.2], "HSE06-D3(BJ)": [-7.0, -6.1]}, "other_reactions": [{"equation": "MoOF₄ → MoOF₃* + F*", "doubts": ["Some of these results are doubtful; see the notes after them."], "notes_on_the_results": {"doubts": ["At 400 °C its product mostly falls back.", "Its saddle wasn't followed down to the reactants and the products.", "The search met a form of the layer that lies 0.39 eV below the one that it was given, and its energies count from that.", "The search took the layer to a still lower form. Relaxed alone in r²SCAN+rVV10, it lies 0.21 eV lower for the reaction's top and 0.21 eV lower for the products on the surface, and those energies count from it. No barrier to the layer's change was calculated.", "Other bonds changed too, or an inhibitor was pushed up, and the energies include that."]}}, {"equation": "[C₂H₃O₂]* + MoOF₄ → F* + [C₂H₃O₂]MoOF₃*, where the inhibitor's group is in square brackets", "doubts": ["Some of these results are doubtful; see the notes after them."], "notes_on_the_results": {"doubts": ["At 400 °C its product mostly falls back.", "Its saddle is so flat that the precursor's and the reacting atoms' vibrations show no unstable mode, so it may be only a shoulder.", "The search met a form of the layer that lies 0.39 eV below the one that it was given, and its energies count from that."]}}], "notes_on_the_results": {"doubts": ["The search met a form of the layer that lies 0.39 eV below the one that it was given, and its energies count from that.", "The search moved inhibitors by up to 2.9 Å across the face, and the energies include that. No barrier to those moves was calculated, so the layer may block more than this shows.", "Other bonds changed too, or an inhibitor was pushed up, and the energies include that.", "The precursor binds less strongly here than on the full layer. That layer's pose was tried here too, less the missing molecule, and did worse than there.", "D3's coefficients for Mo switch near these structures, by a step of about 0.12 eV for each such atom, so HSE06-D3(BJ)'s values are less sure."]}}}, "run_times": {"about": "Measured hours of all the calculations that this pair draws on, most of which other records share. A card is a GPU.", "programs": ["dft", "dft", "PET-MAD-S 1.6.0", "dft-python", "simple-dftd3 1.7"], "r²SCAN+rVV10": {"core_hours": 1942.45}, "rev-vdW-DF2": {"core_hours": 157.77}, "optB88-vdW": {"core_hours": 232.84}, "HSE06-D3(BJ)": {"core_hours": 42.49, "card_hours": 0.12}, "ωB97M-V": {"core_hours": 39.46, "card_hours": 0.22}, "searches, and other runs": {"core_hours": 1056.11, "card_hours": 0.41}}}